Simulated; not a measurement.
{"property": "binding energies and charge levels of a defect pair", "host": "wurtzite GaN", "formula": "GaN", "space_group": "P6_3mc", "defect": "Sn on a site of Ga next to a vacancy of Ga", "symbol": "Sn_Ga–v_Ga", "method": "The defects' values and the gaps are calculated by DFT, and not measured. The main ones are the hybrid HSE06's, with r²SCAN's beside them where those were obtained. The program is the DFT code (and for some runs version 0.2.0), a plane-wave PAW code, at 420 eV, with one mean-value k-point in each supercell. In every functional the cell is held at r²SCAN's lattice, and the host's sites and the distances between them are r²SCAN's. At each charge r²SCAN relaxed many starts in the small cell (sites, bonds made or broken, spins and random moves), and the best of those in the main cell. HSE06 then relaxed the best few at the charges that might be stable, with further starts where a carrier might settle on one atom. Charged cells have Kumagai and Oba's correction (Phys. Rev. B 89, 195205), by our own code, with the static permittivity. Band edges are the perfect crystal's in the same functional, a hybrid's from a coarse mesh plus r²SCAN's change to a fine one, and they aren't shifted to the measured gap. As a check of the size, r²SCAN's lowest structures were relaxed again in the large cell. There is no spin–orbit coupling, dispersion term or vibrational energy. Each run's spin is collinear and fixed. Open shells with no net spin were tried only on dangling bonds in a covalent crystal, or where some moments had turned over by themselves. Holes on separate anions were mostly tried only with parallel spins, so their net spin is undecided.", "known_error": "Against 60 measured levels of pairs, most of them in Si and none a deep one in an oxide, this method's HSE06 missed by 0.09 eV on average and by at most 0.42, so close levels or spins may be in the wrong order, and 14 of the 60 came out metastable or at or beyond a band's edge. Against 18 measured binding energies HSE06 missed by 0.21 eV on average and by at most 0.74, nearly always binding too strongly. Other functionals' values weren't checked against measurements. Levels in wide-gap oxides and nitrides are probably less sure, since they move with the share of exact exchange. The large cell moved about 95% of r²SCAN's levels and bindings by 0.09 eV or less, though it tends to move a layered host's further. Searching 61 defects again, with three times the random moves, found a lower state in HSE06 for 5 of them, by 0.2 to 0.5 eV, and at 7 of 183 stable charges.", "definitions": "The two parts are nearest neighbours of their kinds of site, and an interstitial lies beside its partner or on an atom beside it. A binding energy is the separate parts' energy less the pair's, so it's positive where they attract. At a fixed charge the parts share it in the cheapest way that their counted states allow, which may leave a hole (h⁺) or an electron (e⁻) to the crystal. At a given Fermi level each has its own stable charge, and electrons come and go at that level. A neutral defect is the lowest of its neutral state and its charged ones with their carriers given to the crystal, at the band's edge or self-trapped. Each charge has the lowest sites, shape and spin that were found for it, so a level may join states on unlike sites. Levels are thermodynamic. Stable charges, structures and unlabelled values are HSE06's. A level at or just beyond an edge is of a localised state, and may lie inside the real gap, above all where HSE06's is too narrow. Another functional's values are for the same charges, from its own valence band, and may lie outside its own gap. They're left out where no such state was obtained in it, or its lowest isn't counted. A state isn't counted if a carrier has over 30% of its weight spread on the far half of the atoms, so shallow, hydrogen-like levels are missing, and such a donor or acceptor shows as charged across the gap. Nor is one in which the host breaks down at an extreme charge, by joining its anions with more holes than the parts bring or by further atoms leaving their sites, though most that have a milder charge's shape do count, as do most pairs with v_O at +2. Such states weren't searched in full. A state's energy is its cell's less the perfect cell's, with its electrons exchanged at the valence band's top and no reservoir for its atoms. Its nearest atoms are in Å from its middle. An atom's moment is the spin in its share of the cell, which can be a neighbour's dangling bond's. A small v is a vacancy.", "notes_with_values_in_HSE06_unless_they_name_another_method": ["Some of these results are doubtful; see the notes after them."], "band_gap_eV": {"HSE06": 3.2, "r2SCAN": 2.35}, "binding_energies": {"at_fixed_charge": [{"reaction": "Sn_Ga(+1) + v_Ga(0) → Sn_Ga–v_Ga(+1)", "binding_eV": {"HSE06": 0.33, "r2SCAN": 0.21, "r2SCAN_in_the_large_cell": 0.21}}, {"reaction": "Sn_Ga(+1) + v_Ga(-1) → Sn_Ga–v_Ga(0)", "binding_eV": {"HSE06": 0.87, "r2SCAN": 0.82, "r2SCAN_in_the_large_cell": 0.84}}, {"reaction": "Sn_Ga(+1) + v_Ga(-2) → Sn_Ga–v_Ga(-1)", "binding_eV": {"HSE06": 1.17, "r2SCAN": 1.16, "r2SCAN_in_the_large_cell": 1.16}}, {"reaction": "Sn_Ga(+1) + v_Ga(-3) → Sn_Ga–v_Ga(-2)", "binding_eV": {"HSE06": 1.47, "r2SCAN": 1.46, "r2SCAN_in_the_large_cell": 1.45}}], "by_fermi_level_in_HSE06": [{"fermi_level": "the valence band's top", "reaction": "Sn_Ga(+1) + v_Ga(+1) + e⁻ → Sn_Ga–v_Ga(+1)", "doubt": "Undecided, since in HSE06 it would move by -0.6 eV with the rearranged states that aren't counted.", "binding_eV": {"HSE06": -0.39}}, {"fermi_level": "mid-gap", "reaction": "Sn_Ga(+1) + v_Ga(-1) + e⁻ → Sn_Ga–v_Ga(-1)", "binding_eV": {"HSE06": 0.94}}, {"fermi_level": "the conduction band's bottom", "reaction": "Sn_Ga(+1) + v_Ga(-3) → Sn_Ga–v_Ga(-2)", "binding_eV": {"HSE06": 1.47}}], "between_neutral_defects_in_HSE06": {"binding_eV": {"HSE06": 2.65}, "with_their_carriers_in_the_crystal": ["Sn_Ga(+1)"]}, "further_apart_in_r2SCAN": {"charge": -2, "about": "Some pairings beyond nearest neighbours, on the nearest pair's kinds of site, each relaxed once at its spin, with no search. A negative energy means that it's bound more strongly.", "pairings": [{"sites_apart_Å": 4.5, "energy_above_the_nearest_pair_eV": {"r2SCAN": 0.43}}, {"sites_apart_Å": 4.5, "energy_above_the_nearest_pair_eV": {"r2SCAN": 0.45}}, {"sites_apart_Å": 4.5, "energy_above_the_nearest_pair_eV": {"r2SCAN": 0.48}}]}}, "stable_charges_in_HSE06": [1, 0, -1, -2], "charge_transition_levels": [{"transition": "(+1/0)", "above_valence_band_eV": {"HSE06": 0.88, "r2SCAN": 0.37, "r2SCAN_in_the_large_cell": 0.37}, "below_conduction_band_in_HSE06_eV": 2.32}, {"transition": "(0/-1)", "above_valence_band_eV": {"HSE06": 1.52, "r2SCAN": 1.02, "r2SCAN_in_the_large_cell": 1.04}, "below_conduction_band_in_HSE06_eV": 1.67}, {"transition": "(-1/-2)", "above_valence_band_eV": {"HSE06": 1.92, "r2SCAN": 1.44, "r2SCAN_in_the_large_cell": 1.45}, "below_conduction_band_in_HSE06_eV": 1.28}], "parts_alone": {"Sn_Ga": {"stable_charges_in_HSE06": [1], "charge_transition_levels": []}, "v_Ga": {"stable_charges_in_HSE06": [1, 0, -1, -2, -3], "charge_transition_levels": [{"transition": "(+1/0)", "above_valence_band_eV": {"HSE06": 0.72, "r2SCAN": 0.04, "r2SCAN_in_the_large_cell": 0.04}, "below_conduction_band_in_HSE06_eV": 2.48}, {"transition": "(0/-1)", "above_valence_band_eV": {"HSE06": 1.42, "r2SCAN": 0.98, "r2SCAN_in_the_large_cell": 1.0}, "below_conduction_band_in_HSE06_eV": 1.78}, {"transition": "(-1/-2)", "above_valence_band_eV": {"HSE06": 1.83, "r2SCAN": 1.36, "r2SCAN_in_the_large_cell": 1.35}, "below_conduction_band_in_HSE06_eV": 1.37}, {"transition": "(-2/-3)", "above_valence_band_eV": {"HSE06": 2.22, "r2SCAN": 1.74, "r2SCAN_in_the_large_cell": 1.74}, "below_conduction_band_in_HSE06_eV": 0.98}]}}, "states": [{"method": "HSE06", "charge": 1, "stable_for_fermi_levels_eV": [0.0, 0.88], "net_spin_μB": 3, "structure": "One Sn lies on a 4-fold site of Ga, with 4 N at 1.99 to 2.08 Å. A 4-fold site of Ga is empty, 3.09 Å from the Sn. Its largest moments, in μB, are 0.86 on N, 0.86 on N, 0.86 on N and 0.10 on N.", "energy_eV": {"HSE06": 1546.043}, "of_which_Kumagai_Oba_correction_eV": 0.086, "nearest_atoms": ["Sn 0.00 0.89 1.26", "N 0.00 -1.01 0.68", "N 1.67 1.91 0.67", "N -1.67 1.91 0.66", "N 0.00 0.95 3.34", "N -1.81 -1.93 -1.98", "N 1.81 -1.93 -1.98", "N 0.00 1.21 -1.96"], "next_state_found": {"method": "HSE06", "higher_by_eV": {"HSE06": 0.0}, "net_spin_μB": 1, "structure": "One Sn lies on a 4-fold site of Ga, with 4 N at 1.98 to 2.07 Å. A 4-fold site of Ga is empty, 3.09 Å from the Sn. Its largest moments, in μB, are 0.86 on N, 0.86 on N and -0.86 on N. With opposed moments it may be a broken-symmetry stand-in, in which case the true spin state and the gaps to other spins may differ."}}, {"method": "HSE06", "charge": 0, "stable_for_fermi_levels_eV": [0.88, 1.52], "net_spin_μB": 2, "structure": "One Sn lies on a 4-fold site of Ga, with 4 N at 1.98 to 2.11 Å. A 4-fold site of Ga is empty, 3.03 Å from the Sn. Its largest moments, in μB, are 0.86 on N and 0.86 on N.", "energy_eV": {"HSE06": 1546.921}, "of_which_Kumagai_Oba_correction_eV": 0, "nearest_atoms": ["Sn 0.00 0.88 1.23", "N 0.00 -1.04 0.77", "N -1.67 1.92 0.68", "N 1.67 1.92 0.68", "N 0.00 1.08 -1.87", "N 0.00 0.96 3.34", "N -1.81 -1.92 -1.96", "N 1.81 -1.93 -1.96"], "next_state_found": {"method": "HSE06", "higher_by_eV": {"HSE06": 0.09}, "net_spin_μB": 2, "structure": "One Sn lies on a 4-fold site of Ga, with 4 N at 1.98 to 2.07 Å. A 4-fold site of Ga is empty, 3.08 Å from the Sn. Its largest moments, in μB, are 0.84 on N and 0.84 on N."}}, {"method": "HSE06", "charge": -1, "stable_for_fermi_levels_eV": [1.52, 1.92], "net_spin_μB": 1, "structure": "One Sn lies on a 4-fold site of Ga, with 4 N at 1.96 to 2.11 Å. A 4-fold site of Ga is empty, 3.04 Å from the Sn. Its largest moments, in μB, are 0.85 on N.", "energy_eV": {"HSE06": 1548.446}, "of_which_Kumagai_Oba_correction_eV": 0.24, "nearest_atoms": ["Sn 0.76 -0.44 1.24", "N -0.90 0.50 0.82", "N 2.50 0.49 0.68", "N 0.83 -2.42 0.69", "N -0.78 2.43 -1.92", "N 0.96 -0.57 -1.88", "N 0.83 -0.48 3.35", "N -2.58 -0.60 -1.96"], "next_state_found": {"method": "HSE06", "higher_by_eV": {"HSE06": 0.09}, "net_spin_μB": 1, "structure": "One Sn lies on a 4-fold site of Ga, with 4 N at 1.96 to 2.07 Å. A 4-fold site of Ga is empty, 3.10 Å from the Sn. Its largest moments, in μB, are 0.85 on N."}}, {"method": "HSE06", "charge": -2, "stable_for_fermi_levels_eV": [1.92, 3.2], "net_spin_μB": 0, "structure": "One Sn lies on a 4-fold site of Ga, with 4 N at 1.95 to 2.12 Å. A 4-fold site of Ga is empty, 3.04 Å from the Sn.", "energy_eV": {"HSE06": 1550.364}, "of_which_Kumagai_Oba_correction_eV": 0.797, "nearest_atoms": ["Sn 0.00 -0.89 1.23", "N 0.00 1.03 0.87", "N 1.68 -1.92 0.69", "N -1.68 -1.91 0.68", "N -0.01 -0.97 3.35", "N 0.00 -1.14 -1.88", "N -1.76 1.90 -1.93", "N 1.77 1.90 -1.93"], "next_state_found": {"method": "HSE06", "higher_by_eV": {"HSE06": 0.02}, "net_spin_μB": 0, "structure": "One Sn lies on a 4-fold site of Ga, with 4 N at 1.95 to 2.09 Å. A 4-fold site of Ga is empty, 3.09 Å from the Sn."}}], "search": {"charges_tried": [-4, -3, -2, -1, 0, 1, 2], "r2SCAN_relaxations_in_the_small_cell": 400, "r2SCAN_relaxations_in_the_main_cell": 30, "HSE06_relaxations": 18}, "host_crystal": {"lattice": "relaxed in r²SCAN", "primitive_cell_Å": ["3.1830 0.0000 0.0000", "-1.5915 2.7566 0.0000", "0.0000 0.0000 5.1833"], "atoms_Å": ["Ga 0.0000 1.8377 0.0001", "Ga 1.5915 0.9189 2.5917", "N 0.0000 1.8377 1.9530", "N 1.5915 0.9189 4.5447"], "static_permittivity_in_r2SCAN_xx_yy_zz": [9.6, 9.6, 10.6], "supercells": {"small": {"atoms": 72, "nearest_image_Å": 9.9}, "main": {"atoms": 156, "nearest_image_Å": 12.6, "matrix": [[3, -1, 1], [-2, -3, 2], [1, -2, -2]], "k_point": [0.23, 0.27, 0.25]}, "large": {"atoms": 312, "nearest_image_Å": 16.4}}}, "notes_on_the_results": {"notes_with_values_in_HSE06_unless_they_name_another_method": ["Sn_Ga–v_Ga(+1) has another spin within 0.1 eV, so its spin is undecided.", "v_Ga(+1) has another spin within 0.1 eV, so its spin is undecided.", "v_Ga(0) has another spin within 0.1 eV, so its spin is undecided.", "v_Ga(+2) has a state in which atoms of the host have joined or left their sites to take the further holes, which isn't counted. It would lie under the less positive charges for a Fermi level below 0.34 eV.", "v_Ga(+3) has a state in which atoms of the host have joined or left their sites to take the further holes, which isn't counted. It would lie under the less positive charges for a Fermi level below 0.28 eV."]}, "run_times": ["search of many r²SCAN relaxations, four at a time, in the small cell, 12 runs (71 to 72 atoms): 632 to 2,504 s each on 16 vCPUs (AMD EPYC).", "r²SCAN relaxation, in the main cell, 35 runs: 49 to 262 s each on 8 vCPUs (AMD EPYC).", "HSE06 band edges, in the primitive cell (4 atoms): 11 s on 32 vCPUs (AMD EPYC).", "r²SCAN band edges, in the primitive cell, 2 runs (4 atoms): 6 to 9 s each on 32 vCPUs (AMD EPYC).", "HSE06 relaxation, in the main cell, 19 runs: 6 to 19 s each on one H100.", "r²SCAN relaxation, in the large cell: 58 s on 32 vCPUs (AMD EPYC).", "r²SCAN relaxation, in the large cell, 4 runs: 6 to 10 s each on one H100."]}